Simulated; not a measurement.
{"formula": "BaYCo2O5", "space_group": "P1", "property": "plasma frequency and Fermi velocity", "method": {"name": "r²SCAN+U (U = 2.3 eV on Co)", "program": "The DFT code and BoltzTraP2 26.3.1", "known_error": "In our tests on 28 metals, its plasma frequencies missed the measured ones by 13% in the median and were mostly too high, most of all in the magnets Fe and FeSn, at 1.7 and 2.6 times the measured."}, "notes": ["BoltzTraP2 interpolated the bands from 3460 irreducible k-points. The sums over the Fermi surface are at 300 K, without spin–orbit coupling. The plasma frequency is Drude's, unscreened. All electrons are taken to have one mean free path λ, which isn't calculated. Correlations that make electrons heavier are left out.", "These figures depend on the U, and this method can leave a real Mott insulator metallic.", "These are the figures of the magnetic order that is given, and can change much with that order.", "The remaining notes are on the crystal's structure and ground state.", "A real form can lie above another if it is made at high pressure or temperature. DFT can also misrank two forms, as r²SCAN puts rutile above anatase, and hcp Co above bcc.", "r²SCAN+U can choose the wrong magnetic order, or give one to a crystal that really has none.", "With a U, an order of the d orbitals can distort a crystal far more than it really does."], "caution": "Some of these results are doubtful; see the notes after them.", "structure": {"cell": {"a": 3.903, "b": 7.496, "c": 7.796, "alpha": 89.95, "beta": 89.97, "gamma": 89.89}, "sites": [["Ba", "1a", 0, 0, 0], ["Ba", "1a", 0.0002, 0.0073, 0.4812], ["Y", "1a", 0.9968, 0.509, 0.4912], ["Y", "1a", 0.9981, 0.5087, 0.9909], ["Co", "1a", 0.4921, 0.7408, 0.7401], ["Co", "1a", 0.4979, 0.2564, 0.7413], ["Co", "1a", 0.5003, 0.2772, 0.2392], ["Co", "1a", 0.5017, 0.7428, 0.242], ["O", "1a", 0.496, 0.0104, 0.2414], ["O", "1a", 0.4975, 0.6983, 0.4925], ["O", "1a", 0.4979, 0.3242, 0.497], ["O", "1a", 0.4979, 0.7012, 0.9889], ["O", "1a", 0.4987, 0.327, 0.986], ["O", "1a", 0.5043, 0.0184, 0.7421], ["O", "1a", 0.9965, 0.3211, 0.241], ["O", "1a", 0.9985, 0.3238, 0.7412], ["O", "1a", 0.9979, 0.6949, 0.2409], ["O", "1a", 0.9993, 0.7011, 0.7403]], "relaxed_in": "r²SCAN+U (U = 2.3 eV on Co)", "starting_structure": "a measured one from the Crystallography Open Database"}, "values": {"plasma_frequency_eV": 1.91, "rms_fermi_velocity_1e5_m_per_s": 5.22, "resistivity_times_mean_free_path_1e-16_ohm_m2": 75.4, "lowest_plasma_frequency_eV": 0.1, "highest_plasma_frequency_eV": 2.58, "resistivity_times_mean_free_path_along_best_axis_1e-16_ohm_m2": 38.2, "resistivity_times_mean_free_path_along_worst_axis_1e-16_ohm_m2": null, "spin_polarisation_of_current_percent": -51}, "ground_state": {"method": "r²SCAN+U", "program": "dft", "energy_above_hull_meV_per_atom": 33, "magnetic_order": "ferrimagnetic"}, "notes_on_the_results": {"notes": ["The plasma frequency is 2.58 eV at 2° from the normal to the bc plane, 2.06 at 2° from c and 0.10 along b, with a root mean square of 1.91.", "The resistivity times λ is 38.2 × 10⁻¹⁶ Ω m² along a, 73.5 along c and 28000 along b, with a harmonic mean of 75.4. A product of over 999 isn't given as a value, since it is only rough, and the k-mesh's noise can make it far too low.", "The mean plasma frequency is 0.95 eV for the majority spin and 1.65 eV for the minority spin, which add in squares. In these sums the two spins have 0.03 and 0.03 states per eV and atom, with root-mean-square velocities of 3.68 and 6.39 × 10⁵ m/s. With one relaxation time, the current's spin polarisation is 51%, in favour of the minority spin.", "A plasma frequency under 0.2 eV may be mostly the k-mesh's noise.", "The remaining notes are on the crystal's structure and ground state.", "The crystal's structure is within 0.1 Å of space group Pm.", "The crystal's relaxation began in space group Pmma with 18 atoms in the primitive cell, and didn't keep that symmetry.", "Another structure of this formula, one from the Materials Project in space group Pmc2_1, lies 6 meV per atom below the crystal.", "The crystal comes out as a metal with its U, which suits insulators: a U favours moments, and an order of charges or orbitals that would open a gap can be missed."]}, "run_times": {"this_property": ["r²SCAN+U single point with band energies, 14 runs (18 atoms, 400 k-points, spin-polarised): from 5.0 min (bands at 320 k-points) to 9.5 min (bands at 577 k-points) on 16 vCPUs (AMD EPYC), summing to 1.8 h.", "BoltzTraP2, band interpolation and Boltzmann transport, 3 runs (18 atoms, 4 bands): from 5 s (170 irreducible k-points) to 5 s (1,225 irreducible k-points) on 4 vCPUs, summing to 15 s.", "BoltzTraP2, band interpolation and Boltzmann transport (18 atoms, 4 bands, 3,460 irreducible k-points): 26 s on 32 vCPUs (AMD EPYC).", "Together these used 28 vCPU-hours."]}}